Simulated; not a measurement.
{"formula": "HgZn2Te3", "space_group": "Cc", "property": "point defect", "of": {"defect": "Li on Hg's site"}, "method": {"name": "r²SCAN+rVV10 supercell at one k-point, searched from several starting structures in PBEsol, corrected for its size, and set against HSE06's band edges", "program": "VASP 6.6.1, with our DFT code for the band edges and the permittivity, and pydefect 0.10.1 for the correction", "known_error": "Twenty-four acceptors' levels were 0.26 eV from measured ones on average, and mostly too deep; formation energies were 0.5 eV off for Schottky and Frenkel pairs, nearly all in halides, and a like calculation of neutral oxygen vacancies was 0.8 eV off."}, "notes": ["Charges from +1 to −1 were calculated, in a supercell of 48 atoms whose images lie 11.6 Å apart. There, at one mean-value k-point, away from Γ, VASP relaxed eight defect structures with PBEsol, and then, with r²SCAN+rVV10, the best at each charge that the defect held. A relaxation stops, often at its first step in the second functional, once it is predicted to gain under 4 meV more in the first or 8 meV in the second, and that gain is counted. One that runs out of steps may have up to 50 meV left. The size correction (after Kumagai and Oba) uses a static permittivity of 13.3 to 13.6 by axis.", "Only the nearest neighbours are listed, so longer bonds may be left out.", "The remaining notes are on the crystal's structure and ground state.", "Without spin–orbit coupling, a narrow gap in r²SCAN+rVV10 of a compound of Sb, Te, Hg or Tl can be too wide as well as too narrow.", "With spin–orbit coupling a gap in r²SCAN+rVV10 is usually too narrow, so it needn't be nearer the real one than the gap without."], "structure": {"cell": {"a": 7.609, "b": 13.22, "c": 7.603, "beta": 109.23}, "sites": [["Hg", "4a", 0, 0.0868, 0], ["Zn", "4a", 0.0021, 0.2538, 0.5027], ["Zn", "4a", 0.0018, 0.417, 0.0013], ["Te", "4a", 0.1088, 0.418, 0.3689], ["Te", "4a", 0.1344, 0.2604, 0.871], ["Te", "4a", 0.1372, 0.0925, 0.3911]], "relaxed_in": "r²SCAN+rVV10", "starting_structure": "a calculated one from the Alexandria database"}, "values": {"host_band_gap_eV": 1.44, "stable_charges": [0, -1], "transition_levels": [{"charges": "0/-1", "above_valence_band_eV": 0.03, "below_conduction_band_eV": 1.41, "kind": "shallow acceptor"}], "formation_energy_with_fermi_level_at_valence_band_top_eV": {"0": 0.73, "-1": 0.76}, "formation_energy_with_fermi_level_in_mid_gap_eV": 0.04, "growth_for_these_energies": {"favours_the_defect": "most", "chemical_potentials_from_elements_at_0_K_eV": {"Li": -1.77, "Hg": -0.32}, "in_equilibrium_with": ["elemental Te", "solid HgTe from the Materials Project", "solid Li₂Te from the Materials Project"]}}, "ground_state": {"method": "r²SCAN+rVV10", "program": "our DFT code", "energy_above_hull_meV_per_atom": 4, "magnetic_order": "none"}, "notes_on_the_results": {"notes": ["Aligned by the mean electrostatic potential, HSE06's valence-band top lies 0.23 eV below r²SCAN+rVV10's, and its conduction-band bottom 0.24 eV above r²SCAN+rVV10's, whose gap is 0.97 eV with the supercell's settings. These values leave out spin–orbit coupling, which narrows the ground state's gap by 0.26 eV. Unless it is said below, a deep level stays put while those edges move, so its depth changes by that edge's shift.", "The level (0/−1) is shallow: no deeper state of its hole was found by a search that began in PBEsol, and a hydrogen-like model with a calculated band mass of 0.38 free-electron masses binds it by roughly 0.029 eV.", "At a charge of −1, it has 4 Te at 2.70 Å, where Hg had 4 Te at 2.81 Å.", "These energies put the crystal 4 meV per atom above its competing phases of other formulas, which is within the functional's error, so it is taken as level with them, which narrows the chemical potentials' range or fixes them.", "With the Fermi level less than 0.68 eV below the conduction-band bottom its energy is below zero, so it would form until it had pushed the Fermi level back."]}, "run_times": {"this_property": ["Our DFT code, r²SCAN single point, 2 runs (12 atoms): 9 s (3×3×3 k-mesh) and 48 s (5×5×5 k-mesh) on 4 vCPUs.", "Our DFT code, r²SCAN single point with band energies (12 atoms, 4×4×4 k-mesh, bands at 94 k-points): 43 s on 4 vCPUs (Intel Xeon 6975P-C).", "Our DFT code, r²SCAN single point with band energies (12 atoms, 4×4×4 k-mesh, bands at 5 k-points): 3 s on one H100 GPU.", "Our DFT code, HSE06 single point (12 atoms, 36 k-points): 3.5 min on 16 vCPUs (Intel Xeon).", "Our DFT code, r²SCAN single point with band energies (12 atoms, 4×4×4 k-mesh, bands at 4 k-points): 14 s on 4 vCPUs (AMD EPYC 9R45).", "Our DFT code, r²SCAN DFPT Γ-point phonons, permittivity and Born charges with their ground state (12 atoms, 4×4×4 k-mesh, further k-points of its own for the field's response): 18 min on 4 vCPUs (Intel Xeon 6975P-C).", "pydefect, finite-size charge corrections, 7 runs: 2 to 3 s each on 4 vCPUs (AMD EPYC), summing to 15 s.", "Its runs, timed or not, include those on the perfect crystal, and any on an element, but not those behind its hull of competing phases."]}}